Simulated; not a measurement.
{"formula": "AgAu8Zn6", "space_group": "R-3", "property": "optical response and colour of a metal", "method": {"name": "r²SCAN", "program": "dft", "known_error": "In our tests on 21 metals, its reflectance near 633 nm missed the measured one by 4 percentage points in the median, but by 19 to 28 in copper, TiN and AuAl₂, and in an earlier test by 38 in VN."}, "notes": ["The spectrum is that of independent particles, without local fields or spin–orbit coupling. The free electrons' damping isn't calculated, but taken as 0.1 eV. The transitions between bands are smeared by 0.1 eV, and their lifetimes, which would smooth peaks and dips, are left out.", "A reflectance is a flat surface's at normal incidence, and the colour is that of its mirror reflection in daylight. They and ε are means over polarisations. The film is free-standing and has that mean ε, and the sunlight is AM1.5G. The sphere is far smaller than the wavelength, and a value for a range is a mean over photon energy.", "r²SCAN puts the filled d bands of Au too high, so any transitions from them begin too low, in a true metal by some tenths of an eV.", "The lowest plasmon is taken as the first energy at which ε₁ rises through zero with an ε₂ under 2, or under 5 if that zero is sharp."], "values": {"unscreened_plasma_energy_of_free_electrons_eV": 5.53, "least_unscreened_plasma_energy_over_polarisations_eV": 5.22, "polarisation_of_plasmon_and_onset": "along c", "lowest_plasmon_eV": null, "interband_onset_eV": null, "reflectance_percent": {"450 nm": 71, "550 nm": 79, "633 nm": 80, "650 nm": 81}, "permittivity_at_633_nm": {"ε1": -22, "ε2": 14}, "interband_ε2": {"0.5 eV": 117, "0.75 eV": 78, "1 eV": 56, "1.25 eV": 43, "1.5 eV": 29, "2 eV": 13, "3 eV": 5.8, "5 eV": 4.3}, "plasmonic_quality_−ε1/ε2_at_633_nm": 1.5, "colour_CIELAB": {"L*": 91, "a*": -1, "b*": 6, "C*": 6}, "sunlight_absorbed_by_an_opaque_piece_percent": 22, "daylight_through_a_10_nm_film_percent": 28, "width_of_hyperbolic_range_eV": 0.0, "absorption_of_a_small_sphere_in_water_um2_per_um3": {"400 to 700 nm": 18, "700 to 1350 nm": 2.3}, "mean_interband_ε2_from_800_to_2500_nm": 60}, "structure": {"cell": {"a": 7.512, "c": 15.891}, "sites": [["Ag", "3a", 0, 0, 0], ["Au", "6c", 0, 0, 0.3824], ["Au", "18f", 0.0059, 0.3036, 0.118], ["Zn", "18f", 0.0055, 0.2984, 0.2834]], "relaxed_in": "r²SCAN", "starting_structure": "a calculated one from the Alexandria database"}, "ground_state": {"method": "r²SCAN", "program": "dft", "energy_above_hull_meV_per_atom": 52, "magnetic_order": "none"}, "notes_on_the_results": {"notes": ["The free electrons' plasma energy is 5.53 eV (5.2 across c and 6.1 along c). The plasmon is given for light polarised along c, where the crystal conducts best. That polarisation's ε₁ first rises through zero at 6.91 eV, but with an ε₂ of 2.9 that is too damped to count as a plasmon. With such a loss a zero counts only if its width is under a fifth of its energy, and this one's width is more than that energy. That polarisation has no plasmon up to 22 eV.", "For light polarised along c, the ε₂ of the transitions between bands is already over 1 at 0.3 eV, the lowest energy that is looked at, so no onset is given.", "At 633 nm, depending on the polarisation, it reflects 78% across c and 85% along c, a contrast of 8 points by the unrounded values.", "The absorption of a small sphere of it in water has no strong, clear peak between 0.5 and 5 eV, but rises to 114 μm² per μm³ by 5 eV. The sphere's plasmon needs ε₁ near −3.5 and a small ε₂.", "From 6.83 eV to 6.91 eV, ε₁ is negative for one polarisation and positive for another. But to count as hyperbolic it has to be larger in size than ε₂ in both, and no such range is 0.05 eV wide. Within that stretch it comes nearest at 6.88 eV, where ε is 0.02 + 3.0i across c and −0.02 + 2.9i along c."]}, "run_times": {"this_property": ["r²SCAN single point with independent-particle optics (15 atoms, 324 k-points, 201 bands, k·p interpolation between the k-points): 2.3 min on 16 vCPUs (Intel Xeon)."]}}